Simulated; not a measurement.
{"series": "H going under Pd(111)", "what_changes": "the coverage", "about": "These values are gathered from the members' own records, and the series may have further members that aren't given here. A pair of members is compared in the methods that have both. The methods disagree on it if two put it in opposite orders, each by more than any stated margin, and it's otherwise too close to tell if one is within that margin. Signs are counted likewise. A percentage is null where the mean size is within the margin. Agreement between methods doesn't show that they're right.", "quantities": [{"quantity": "the shallow state's energy over that on the face, in eV", "methods_and_checks": ["Plane-wave PAW DFT in VASP 6.6.1, with its usual datasets at 450 eV. rev-vdW-DF2 made the structures, from the proposals of the learned potential PET-MAD. RPBE, BEEF-vdW and r²SCAN+rVV10 are single points on those, with all lengths scaled to each one's own lattice. The face is an ideal one, in a small cell with no other defect, and energies are electronic unless they say otherwise. The shallow zone is the first 2 to 3 Å under the face, and the deep one the next as many. The values are for one atom going under, while any others stay on the face. Our check against measurements, mostly quoted ones, had only lone atoms in pure metals, with no halogen and only two on a lattice site. It added the interstitials' zero-point energies. For the deepest H's energy against the enthalpy of solution in the bulk, in 14 cases (H), rev-vdW-DF2 was off by a mean 0.11 eV (24% of their mean size), and by 21% in the changes between them, which met our mark. The first figure is 42% in RPBE, 52% in BEEF-vdW and 23% in r²SCAN+rVV10. For the face's state against the deepest, beside the enthalpy of segregation, in 15 cases (C, S, Si and H), rev-vdW-DF2 was off by a mean 0.29 eV (23% of their mean size), and by 56% in the changes between them, which missed our mark. The first figure is 25% in RPBE, 25% in BEEF-vdW and 30% in r²SCAN+rVV10. Those on a lattice site were off by 0.70 eV (50%) and 0.75 eV (79%), against measurements that we had marked beforehand as weak. For the barriers against measured ones, most of which are of diffusion in the bulk and were set beside the inner hop's, in 15 cases (C, H, N and O), rev-vdW-DF2 was off by a mean 0.24 eV (18% of their mean size), and by 34% in the changes between them, which missed our mark. The first figure is 17% in RPBE, 19% in BEEF-vdW and 19% in r²SCAN+rVV10."], "members": [{"member": "1.7 on each nm²", "rev-vdW-DF2": 0.4, "RPBE": 0.34, "BEEF-vdW": 0.33, "r²SCAN+rVV10": 0.42}, {"member": "10.1 on each nm²", "rev-vdW-DF2": 0.39, "RPBE": 0.33, "BEEF-vdW": 0.31, "r²SCAN+rVV10": 0.42}, {"member": "15.1 on each nm²", "rev-vdW-DF2": 0.38, "RPBE": 0.3, "BEEF-vdW": 0.28, "r²SCAN+rVV10": 0.4}], "agreement": {"margin": 0.05, "all methods": {"on_each_member's_sign": {"agree": 3, "disagree": 0}, "on_each_pair's_order": {"agree": 0, "disagree": 0, "too_close_to_tell": 3}}, "RPBE against rev-vdW-DF2": {"on_each_member's_sign": {"agree": 3, "disagree": 0}, "on_each_pair's_order": {"agree": 0, "disagree": 0, "too_close_to_tell": 3}, "mean_difference": -0.0667, "mean_absolute_difference_as_percent_of_the_mean_size": 17.1, "mean_absolute_difference_in_changes_between_members_as_percent_of_their_mean_size": null}, "BEEF-vdW against rev-vdW-DF2": {"on_each_member's_sign": {"agree": 3, "disagree": 0}, "on_each_pair's_order": {"agree": 0, "disagree": 0, "too_close_to_tell": 3}, "mean_difference": -0.0833, "mean_absolute_difference_as_percent_of_the_mean_size": 21.4, "mean_absolute_difference_in_changes_between_members_as_percent_of_their_mean_size": null}, "r²SCAN+rVV10 against rev-vdW-DF2": {"on_each_member's_sign": {"agree": 3, "disagree": 0}, "on_each_pair's_order": {"agree": 0, "disagree": 0, "too_close_to_tell": 3}, "mean_difference": 0.0233, "mean_absolute_difference_as_percent_of_the_mean_size": 6.0, "mean_absolute_difference_in_changes_between_members_as_percent_of_their_mean_size": null}}}, {"quantity": "the deep state's energy over that on the face, in eV", "methods_and_checks": ["Plane-wave PAW DFT in VASP 6.6.1, with its usual datasets at 450 eV. rev-vdW-DF2 made the structures, from the proposals of the learned potential PET-MAD. RPBE, BEEF-vdW and r²SCAN+rVV10 are single points on those, with all lengths scaled to each one's own lattice. The face is an ideal one, in a small cell with no other defect, and energies are electronic unless they say otherwise. The shallow zone is the first 2 to 3 Å under the face, and the deep one the next as many. The values are for one atom going under, while any others stay on the face. Our check against measurements, mostly quoted ones, had only lone atoms in pure metals, with no halogen and only two on a lattice site. It added the interstitials' zero-point energies. For the deepest H's energy against the enthalpy of solution in the bulk, in 14 cases (H), rev-vdW-DF2 was off by a mean 0.11 eV (24% of their mean size), and by 21% in the changes between them, which met our mark. The first figure is 42% in RPBE, 52% in BEEF-vdW and 23% in r²SCAN+rVV10. For the face's state against the deepest, beside the enthalpy of segregation, in 15 cases (C, S, Si and H), rev-vdW-DF2 was off by a mean 0.29 eV (23% of their mean size), and by 56% in the changes between them, which missed our mark. The first figure is 25% in RPBE, 25% in BEEF-vdW and 30% in r²SCAN+rVV10. Those on a lattice site were off by 0.70 eV (50%) and 0.75 eV (79%), against measurements that we had marked beforehand as weak. For the barriers against measured ones, most of which are of diffusion in the bulk and were set beside the inner hop's, in 15 cases (C, H, N and O), rev-vdW-DF2 was off by a mean 0.24 eV (18% of their mean size), and by 34% in the changes between them, which missed our mark. The first figure is 17% in RPBE, 19% in BEEF-vdW and 19% in r²SCAN+rVV10."], "members": [{"member": "1.7 on each nm²", "rev-vdW-DF2": 0.54, "RPBE": 0.49, "BEEF-vdW": 0.46, "r²SCAN+rVV10": 0.6}, {"member": "10.1 on each nm²", "rev-vdW-DF2": 0.45, "RPBE": 0.4, "BEEF-vdW": 0.38, "r²SCAN+rVV10": 0.49}, {"member": "15.1 on each nm²", "rev-vdW-DF2": 0.39, "RPBE": 0.33, "BEEF-vdW": 0.3, "r²SCAN+rVV10": 0.41}], "agreement": {"margin": 0.05, "all methods": {"on_each_member's_sign": {"agree": 3, "disagree": 0}, "on_each_pair's_order": {"agree": 3, "disagree": 0}}, "RPBE against rev-vdW-DF2": {"on_each_member's_sign": {"agree": 3, "disagree": 0}, "on_each_pair's_order": {"agree": 3, "disagree": 0}, "mean_difference": -0.0533, "mean_absolute_difference_as_percent_of_the_mean_size": 11.6, "mean_absolute_difference_in_changes_between_members_as_percent_of_their_mean_size": 6.7}, "BEEF-vdW against rev-vdW-DF2": {"on_each_member's_sign": {"agree": 3, "disagree": 0}, "on_each_pair's_order": {"agree": 3, "disagree": 0}, "mean_difference": -0.08, "mean_absolute_difference_as_percent_of_the_mean_size": 17.4, "mean_absolute_difference_in_changes_between_members_as_percent_of_their_mean_size": 13.3}, "r²SCAN+rVV10 against rev-vdW-DF2": {"on_each_member's_sign": {"agree": 3, "disagree": 0}, "on_each_pair's_order": {"agree": 3, "disagree": 0}, "mean_difference": 0.04, "mean_absolute_difference_as_percent_of_the_mean_size": 8.7, "mean_absolute_difference_in_changes_between_members_as_percent_of_their_mean_size": 26.7}}}, {"quantity": "the barrier from the face to the shallow state, in eV", "methods_and_checks": ["Plane-wave PAW DFT in VASP 6.6.1, with its usual datasets at 450 eV. rev-vdW-DF2 made the structures, from the proposals of the learned potential PET-MAD. RPBE, BEEF-vdW and r²SCAN+rVV10 are single points on those, with all lengths scaled to each one's own lattice. The face is an ideal one, in a small cell with no other defect, and energies are electronic unless they say otherwise. The shallow zone is the first 2 to 3 Å under the face, and the deep one the next as many. The values are for one atom going under, while any others stay on the face. Our check against measurements, mostly quoted ones, had only lone atoms in pure metals, with no halogen and only two on a lattice site. It added the interstitials' zero-point energies. For the deepest H's energy against the enthalpy of solution in the bulk, in 14 cases (H), rev-vdW-DF2 was off by a mean 0.11 eV (24% of their mean size), and by 21% in the changes between them, which met our mark. The first figure is 42% in RPBE, 52% in BEEF-vdW and 23% in r²SCAN+rVV10. For the face's state against the deepest, beside the enthalpy of segregation, in 15 cases (C, S, Si and H), rev-vdW-DF2 was off by a mean 0.29 eV (23% of their mean size), and by 56% in the changes between them, which missed our mark. The first figure is 25% in RPBE, 25% in BEEF-vdW and 30% in r²SCAN+rVV10. Those on a lattice site were off by 0.70 eV (50%) and 0.75 eV (79%), against measurements that we had marked beforehand as weak. For the barriers against measured ones, most of which are of diffusion in the bulk and were set beside the inner hop's, in 15 cases (C, H, N and O), rev-vdW-DF2 was off by a mean 0.24 eV (18% of their mean size), and by 34% in the changes between them, which missed our mark. The first figure is 17% in RPBE, 19% in BEEF-vdW and 19% in r²SCAN+rVV10."], "members": [{"member": "1.7 on each nm²", "rev-vdW-DF2": 0.41, "RPBE": 0.34, "BEEF-vdW": 0.33, "r²SCAN+rVV10": 0.42}, {"member": "10.1 on each nm²", "rev-vdW-DF2": 0.45, "RPBE": 0.35, "BEEF-vdW": 0.34, "r²SCAN+rVV10": 0.45}, {"member": "15.1 on each nm²", "rev-vdW-DF2": 0.49, "RPBE": 0.38, "BEEF-vdW": 0.38, "r²SCAN+rVV10": 0.5}], "agreement": {"margin": 0.05, "all methods": {"on_each_member's_sign": {"agree": 3, "disagree": 0}, "on_each_pair's_order": {"agree": 0, "disagree": 0, "too_close_to_tell": 3}}, "RPBE against rev-vdW-DF2": {"on_each_member's_sign": {"agree": 3, "disagree": 0}, "on_each_pair's_order": {"agree": 0, "disagree": 0, "too_close_to_tell": 3}, "mean_difference": -0.0933, "mean_absolute_difference_as_percent_of_the_mean_size": 20.7, "mean_absolute_difference_in_changes_between_members_as_percent_of_their_mean_size": 50.0}, "BEEF-vdW against rev-vdW-DF2": {"on_each_member's_sign": {"agree": 3, "disagree": 0}, "on_each_pair's_order": {"agree": 0, "disagree": 0, "too_close_to_tell": 3}, "mean_difference": -0.1, "mean_absolute_difference_as_percent_of_the_mean_size": 22.2, "mean_absolute_difference_in_changes_between_members_as_percent_of_their_mean_size": 37.5}, "r²SCAN+rVV10 against rev-vdW-DF2": {"on_each_member's_sign": {"agree": 3, "disagree": 0}, "on_each_pair's_order": {"agree": 1, "disagree": 0, "too_close_to_tell": 2}, "mean_difference": 0.00667, "mean_absolute_difference_as_percent_of_the_mean_size": 1.5, "mean_absolute_difference_in_changes_between_members_as_percent_of_their_mean_size": 12.5}}}, {"quantity": "the barrier from the shallow state to the deep state, in eV", "methods_and_checks": ["Plane-wave PAW DFT in VASP 6.6.1, with its usual datasets at 450 eV. rev-vdW-DF2 made the structures, from the proposals of the learned potential PET-MAD. RPBE, BEEF-vdW and r²SCAN+rVV10 are single points on those, with all lengths scaled to each one's own lattice. The face is an ideal one, in a small cell with no other defect, and energies are electronic unless they say otherwise. The shallow zone is the first 2 to 3 Å under the face, and the deep one the next as many. The values are for one atom going under, while any others stay on the face. Our check against measurements, mostly quoted ones, had only lone atoms in pure metals, with no halogen and only two on a lattice site. It added the interstitials' zero-point energies. For the deepest H's energy against the enthalpy of solution in the bulk, in 14 cases (H), rev-vdW-DF2 was off by a mean 0.11 eV (24% of their mean size), and by 21% in the changes between them, which met our mark. The first figure is 42% in RPBE, 52% in BEEF-vdW and 23% in r²SCAN+rVV10. For the face's state against the deepest, beside the enthalpy of segregation, in 15 cases (C, S, Si and H), rev-vdW-DF2 was off by a mean 0.29 eV (23% of their mean size), and by 56% in the changes between them, which missed our mark. The first figure is 25% in RPBE, 25% in BEEF-vdW and 30% in r²SCAN+rVV10. Those on a lattice site were off by 0.70 eV (50%) and 0.75 eV (79%), against measurements that we had marked beforehand as weak. For the barriers against measured ones, most of which are of diffusion in the bulk and were set beside the inner hop's, in 15 cases (C, H, N and O), rev-vdW-DF2 was off by a mean 0.24 eV (18% of their mean size), and by 34% in the changes between them, which missed our mark. The first figure is 17% in RPBE, 19% in BEEF-vdW and 19% in r²SCAN+rVV10."], "members": [{"member": "1.7 on each nm²", "rev-vdW-DF2": 0.33, "RPBE": 0.28, "BEEF-vdW": 0.26, "r²SCAN+rVV10": 0.33}, {"member": "10.1 on each nm²", "rev-vdW-DF2": 0.24, "RPBE": 0.19, "BEEF-vdW": 0.18, "r²SCAN+rVV10": 0.21}, {"member": "15.1 on each nm²", "rev-vdW-DF2": 0.19, "RPBE": 0.14, "BEEF-vdW": 0.13, "r²SCAN+rVV10": 0.16}], "agreement": {"margin": 0.05, "all methods": {"on_each_member's_sign": {"agree": 3, "disagree": 0}, "on_each_pair's_order": {"agree": 2, "disagree": 0, "too_close_to_tell": 1}}, "RPBE against rev-vdW-DF2": {"on_each_member's_sign": {"agree": 3, "disagree": 0}, "on_each_pair's_order": {"agree": 2, "disagree": 0, "too_close_to_tell": 1}, "mean_difference": -0.05, "mean_absolute_difference_as_percent_of_the_mean_size": 19.7, "mean_absolute_difference_in_changes_between_members_as_percent_of_their_mean_size": 0.0}, "BEEF-vdW against rev-vdW-DF2": {"on_each_member's_sign": {"agree": 3, "disagree": 0}, "on_each_pair's_order": {"agree": 2, "disagree": 0, "too_close_to_tell": 1}, "mean_difference": -0.0633, "mean_absolute_difference_as_percent_of_the_mean_size": 25.0, "mean_absolute_difference_in_changes_between_members_as_percent_of_their_mean_size": 7.1}, "r²SCAN+rVV10 against rev-vdW-DF2": {"on_each_member's_sign": {"agree": 3, "disagree": 0}, "on_each_pair's_order": {"agree": 2, "disagree": 0, "too_close_to_tell": 1}, "mean_difference": -0.02, "mean_absolute_difference_as_percent_of_the_mean_size": 7.9, "mean_absolute_difference_in_changes_between_members_as_percent_of_their_mean_size": 21.4}}}]}